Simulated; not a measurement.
{"formula": "La2CuO4", "space_group": "I4/mmm", "property": "vacancy", "of": {"defect": "Cu vacancy", "charge": 0}, "method": {"name": "r²SCAN supercell, relaxed in a fixed cell", "program": "dft", "known_error": "In 25 pure metals the vacancy's energy was 0.3 eV from the measured one on average and up to 1.1 eV off, and five vacancies other than O's in compounds with a gap were 0.2 to 1.1 eV too low; no alloy or metallic compound was checked, and of magnetic compounds only two oxides, whose O vacancies were 0.3 and 0.9 eV too high."}, "notes": ["Only the neutral defect was calculated, though in a crystal with a gap a charged one may cost less.", "The remaining notes are on the crystal's structure and ground state.", "r²SCAN can choose the wrong magnetic order, or give one to a crystal that really has none."], "caution": "The crystal's structure or ground state is in some doubt; see the notes after the results.", "values": {"formation_energy_with_its_atom_put_in_its_element_eV": null, "element_as": null, "change_of_net_moment_muB": null}, "structure": {"cell": {"a": 3.993, "c": 12.612}, "sites": [["La", "4e", 0, 0, 0.3517], ["Cu", "2a", 0, 0, 0], ["O", "4c", 0, 0.5, 0], ["O", "4d", 0, 0.5, 0.25]], "relaxed_in": "r²SCAN", "starting_structure": "a calculated one from the Materials Project"}, "ground_state": {"method": "r²SCAN", "program": "dft", "energy_above_hull_meV_per_atom": 0, "magnetic_order": "antiferromagnetic"}, "notes_on_the_results": {"notes": ["Its energy isn't settled. It changes the moments of atoms over 5.5 Å away by up to 0.4 μB, so the supercell has left the crystal's magnetic state. In a supercell of 84 atoms that repeats every 11.3 Å, the calculation gave 1.47 eV for the vacancy, against fcc Cu (space group Fm-3m). The cell's net moment changed by 0.08 μB. A lone vacancy's energy in this crystal may be very different, so nothing here counts as a value. A learned potential (PET-OMat) gave DFT its first guess. A further starting structure for DFT had a new bond between two of the vacancy's anions. That gave no clearly lower form.", "The remaining notes are on the crystal's structure and ground state.", "Without a U, the gap in r²SCAN of a compound with moments on an open d shell can be several times too narrow."]}, "run_times": {"this_property": ["The learned potential PET-OMat, relaxations of a supercell with a vacancy (83 atoms, 1 defect position): 80 s on 16 vCPUs (AMD EPYC).", "r²SCAN relaxation in a fixed cell, 3 runs (2×2×2 k-mesh, spin-polarised): from 64 s (83 atoms, 5 steps) to 2.6 min (83 atoms, 11 steps) on 16 vCPUs (AMD EPYC), summing to 4.9 min.", "r²SCAN single point, 7 runs (spin-polarised): from 17 s (14 atoms, 270 k-points) to 2.0 min (83 atoms, 45 k-points) on 16 vCPUs, summing to 8.1 min.", "r²SCAN single point (14 atoms, 48 k-points, spin-polarised): 15 s on 4 vCPUs (AMD EPYC).", "Together these used 3.9 vCPU-hours.", "Its runs, timed or not, include those on the perfect crystal, but not any shared ones behind its element's energy."]}}